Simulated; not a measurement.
{"formula": "CoTiO3", "space_group": "R-3", "property": "the optical frequencies, with the atoms that move in each", "method": {"name": "lattice dynamics at Γ, starting from the crystal as relaxed in AM05", "program": "VASP 6.6.1", "run_in": "AM05", "as_run": ["VASP calculated the vibrations at Γ from displacements in AM05, for the relaxed crystal, in its magnetic order."], "in_general": "The harmonic frequencies at the zone centre of the primitive cell are calculated in the ground state's own method and magnetic order, for a metal or an insulator. They leave out the longitudinal shift, anharmonicity and the rest of the zone, so they can't show that a crystal is stable. Against 15 or more crystals' measurements, r²SCAN's and HSE06's highest frequency was typically 2 or 3% off, more if soft. Our DFT code gives the force constants, or VASP the forces on displaced atoms, from which our own scripts take them. The scripts impose the crystal's symmetry and the acoustic sum rule, and find the modes.", "caveats": ["The ground state's runs didn't search the filling of the open d or f shell, so a state of lower energy, perhaps with a gap, may have been missed."]}, "notes": ["VASP calculated the vibrations at Γ from displacements in AM05, for the relaxed crystal, in its magnetic order."], "values": {"lowest_optical_vibration_at_Γ_in_cm⁻¹": 128, "highest_vibration_at_Γ_without_the_longitudinal_shift_in_cm⁻¹": 650}, "structure": {"cell": {"a": 4.985, "c": 13.831}, "sites": [["Co", "6c", 0, 0, 0.1518], ["Ti", "6c", 0, 0, 0.3541], ["O", "18f", 0.0171, 0.3628, 0.9196]], "relaxed_in": "AM05", "starting_structure": "a measured one from the Crystallography Open Database"}, "notes_on_the_results": {"notes": ["Optical vibrations at Γ in cm⁻¹, each with the element that has the largest share of its kinetic energy: 128 (×2, 89% Co), 178 (86% Co), 212 (83% Ti), 229 (×2, 47% Co), 268 (53% Co), 269 (×2, 96% O), 285 (×2, 79% O), 329 (×2, 56% Ti), 342 (61% O), 366 (99% O), 396 (×2, 95% O), 429 (×2, 73% O), 443 (96% O), 458 (67% O), 514 (×2, 88% O), 583 (×2, 86% O), 633 (96% O), 650 (99% O).", "Each element's frequency in cm⁻¹, if one of its atoms moved in every primitive cell, all in step, with the other atoms held, as a root mean square over sites and directions: Co 191, Ti 318 and O 432. The root mean square of all the frequencies at Γ, with the three acoustic ones as zero, is 373 cm⁻¹."]}, "run_times": {"this_calculation": ["VASP, AM05 forces in one displaced cell for Γ phonons, 10 runs (10 atoms, 10×10×10 k-mesh, spin-polarised): 25 to 58 min each on 16 vCPUs, summing to 6.3 h."]}}